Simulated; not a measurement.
{"material": "amorphous Sb₅₂S₄₈", "family": "selector and phase-change alloys", "design": {"base": "Sb", "second": "S", "second_percent": 48, "third": null, "third_percent": 0, "fourth": null, "fourth_percent": 0}, "nominal_atomic_percent": {"S": 48.0, "Sb": 52.0}, "method": "One cell of this glass, which learned potentials quenched from the melt and DFT then relaxed. One cell's values scatter about the glass's. The melts were cooled under a load, which was chosen to bring six trial glasses near their measured densities. So fast a quench leaves more disorder than a real glass has, and the composition may really crystallise or unmix. VASP then calculated the cells in r²SCAN+rVV10 at one k-point, without spin. A cell counts as relaxed if no force is over 0.15 eV/Å. A learned potential proposes how the ions follow a strain or a field, and directions in which it slides are pinned. That can leave one cell's modulus a fifth too high. The moduli are Voigt's averages, an upper bound. Neighbours are counted within 0.4 Å of the sum of their covalent radii but not across four-membered rings, and their means are over the atoms. The mean bond length averages each kind of bond's median. The formation energy is from the elements' crystals and molecules, whose runs had their own cutoff and k-meshes, with no correction. The electrons' responses are plain r²SCAN's. The spectrum is of independent electrons on a finer mesh, with the empty bands raised by HSE06's shift. Tauc's line is fitted where α is 100,000 to 400,000 per cm. The index is at 1550 nm, from that spectrum alone. The index leaves out the defects' absorption, below the Tauc gap or under 0.25 eV in r²SCAN. A nearly gapless cell's index can be a fifth from the others'.", "check_against_measurements": {"summary": "Against measurements on chalcogenide films and glasses, this method's mean error, and its root-mean-square error in a change, were: density 3% low and 4% (32 cases, and 1 with no value); Young's modulus 14% low and 20% (32 cases); index 7% high and 11% (18 cases); dielectric constant κ 4% high and 24% (8 cases, and 2 with no value); Tauc gap 22% low and 29% (27 cases). Over amorphous materials of all sorts, they were 1% high and 2% for 50 bond lengths, and 1% high and 13% for 53 coordination numbers. Between like materials the Tauc gap did no better than predicting no change. There were too few cases to judge dielectric constant κ. No formation energy or thermal conductivity was compared.", "properties": {"density": {"bar": "met", "least_change_taken_as_resolved": "10%"}, "Young's modulus": {"bar": "missed, with an error in a change of 20%, against a bar of 13% and 44% for predicting no change", "least_change_taken_as_resolved": "22%"}, "refractive index": {"bar": "missed, with an error in a change of 11%, against a bar of 3.5% and 22% for predicting no change", "least_change_taken_as_resolved": "13%"}, "mean bond length": {"bar": "missed, with an error in a change of 2.7% among films, against a bar of 2% and 22% for predicting no change", "least_change_taken_as_resolved": "4%"}, "mean coordination number": {"bar": "missed, with an error in a change of 13% (15% among films), against a bar of 10% and 69% for predicting no change", "least_change_taken_as_resolved": "17%"}}, "failed": {"Tauc gap, between like materials": "an error in a change of 29%, against a bar of 9% and 24% for predicting no change"}}, "atoms_in_the_cell": {"S": 48, "Sb": 52}, "density_g_per_cm3": 4.606, "youngs_modulus_gpa": 22.704, "mean_coordination": 2.58, "mean_bond_length_angstrom": 2.6, "formation_energy_ev_per_atom": -0.13, "bulk_modulus_gpa": 18.253, "shear_modulus_gpa": 8.782, "failures": [], "structure_from_the_learned_potential": {"cubic_cell_side_angstrom": 14.155, "positions_angstrom": {"S": [[4.166, 11.202, 8.484], [8.328, 8.119, 6.8], [13.656, 13.523, 6.758], [12.711, 10.811, 8.87], [2.36, 10.709, 2.371], [5.704, 1.707, 12.169], [9.285, 4.679, 4.001], [11.348, 0.123, 13.085], [9.044, 9.845, 10.137], [12.161, 9.268, 3.197], [5.39, 10.951, 5.021], [7.869, 3.098, 9.103], [4.086, 5.66, 6.378], [1.204, 12.869, 13.869], [8.489, 4.934, 12.611], [3.977, 4.934, 12.732], [2.602, 13.024, 5.086], [7.556, 8.639, 0.209], [0.811, 4.777, 11.219], [0.76, 5.418, 0.502], [9.301, 13.845, 1.836], [13.327, 7.638, 10.783], [0.952, 2.149, 2.476], [10.734, 7.113, 0.358], [1.759, 9.168, 7.219], [11.616, 4.139, 6.726], [4.633, 8.679, 11.568], [12.121, 1.212, 4.104], [12.946, 5.153, 3.664], [5.177, 11.329, 14.031], [9.169, 10.963, 4.277], [12.841, 7.903, 6.376], [7.376, 12.412, 7.966], [11.739, 3.102, 10.357], [6.311, 7.695, 4.194], [9.94, 0.003, 9.671], [2.781, 0.535, 8.03], [8.156, 12.711, 12.581], [7.101, 2.74, 1.872], [0.443, 2.98, 8.036], [4.284, 3.705, 9.361], [2.827, 6.834, 9.428], [14.059, 2.232, 13.246], [7.157, 14.085, 4.778], [1.37, 10.431, 10.924], [4.008, 7.87, 0.831], [10.544, 10.686, 0.361], [14.028, 9.384, 14.142]], "Sb": [[12.728, 10.895, 1.489], [10.445, 11.892, 6.138], [12.036, 1.109, 8.889], [13.9, 13.93, 10.641], [3.2, 0.216, 13.351], [11.31, 6.089, 5.223], [13.281, 4.588, 13.004], [1.728, 5.395, 5.453], [0.766, 11.894, 8.849], [6.491, 0.221, 10.252], [7.723, 3.866, 5.652], [7.632, 0.485, 14.128], [10.846, 3.192, 1.047], [1.561, 7.154, 11.48], [1.666, 1.844, 9.85], [2.119, 10.555, 14.027], [9.22, 2.058, 3.161], [5.158, 12.681, 6.752], [1.4, 0.82, 5.998], [5.843, 4.121, 11.235], [9.763, 2.008, 12.813], [8.698, 14.123, 6.794], [1.899, 7.677, 3.695], [7.639, 12.415, 3.055], [2.031, 2.721, 0.313], [5.704, 9.524, 1.551], [8.914, 5.486, 0.736], [6.027, 7.201, 10.128], [7.816, 5.429, 8.091], [8.659, 7.605, 11.431], [12.889, 4.685, 8.849], [0.887, 6.967, 7.831], [12.976, 1.138, 1.733], [4.581, 8.69, 5.787], [10.401, 12.609, 11.574], [13.655, 6.997, 2.079], [0.215, 9.478, 5.254], [5.523, 5.426, 4.455], [13.131, 10.042, 11.234], [10.25, 8.895, 8.222], [4.2, 12.569, 10.588], [6.059, 10.639, 11.827], [10.216, 6.257, 9.42], [6.464, 9.211, 8.02], [5.072, 2.173, 3.183], [5.285, 5.796, 0.476], [12.64, 12.996, 4.558], [4.54, 13.885, 1.709], [1.887, 13.141, 2.672], [5.744, 2.158, 8.175], [3.535, 4.548, 2.427], [9.661, 8.86, 1.734]]}}, "structure_relaxed_by_dft": {"cubic_cell_side_angstrom": 14.157, "positions_angstrom": {"S": [[4.326, 11.135, 8.46], [8.505, 7.866, 6.789], [13.753, 13.486, 6.754], [12.781, 10.85, 8.705], [2.782, 10.673, 2.2], [5.705, 1.666, 12.252], [9.386, 4.951, 4.14], [11.256, 0.242, 12.964], [9.62, 9.695, 9.872], [11.772, 10.797, 2.465], [5.442, 10.96, 5.026], [7.74, 3.096, 9.239], [4.161, 5.722, 6.544], [1.302, 12.928, 13.955], [8.769, 5.432, 13.205], [3.764, 4.844, 12.707], [2.762, 13.031, 5.13], [7.346, 8.514, 0.135], [0.567, 4.888, 11.196], [0.608, 5.39, 0.666], [9.245, 13.708, 1.89], [13.018, 7.733, 10.795], [0.816, 1.899, 2.502], [10.274, 7.537, 1.972], [1.584, 9.493, 6.889], [11.372, 3.624, 6.927], [4.604, 8.696, 11.481], [12.036, 0.772, 3.974], [13.03, 4.83, 3.963], [5.322, 11.326, 13.99], [9.055, 10.755, 4.612], [12.82, 8.34, 4.945], [7.437, 12.549, 8.086], [11.908, 2.905, 10.459], [6.287, 7.669, 4.227], [9.931, 0.097, 9.584], [2.815, 0.507, 8.117], [8.123, 12.762, 12.587], [7.244, 2.733, 2.03], [0.486, 2.905, 8.094], [4.265, 3.714, 9.541], [2.31, 6.982, 9.145], [14.145, 2.229, 13.204], [7.302, 14.046, 4.878], [1.334, 10.351, 10.867], [3.763, 7.878, 0.647], [10.659, 10.026, 13.442], [0.006, 9.448, 0.089]], "Sb": [[12.555, 11.327, 0.213], [10.564, 11.683, 6.27], [12.16, 0.991, 8.879], [13.937, 13.816, 10.687], [3.284, 0.318, 13.343], [11.336, 5.653, 5.541], [13.22, 4.579, 13.147], [1.751, 5.479, 5.675], [0.87, 11.924, 8.757], [6.53, 0.172, 10.225], [7.93, 3.811, 5.723], [7.605, 0.523, 0.013], [10.968, 3.13, 1.266], [1.257, 7.305, 11.335], [1.649, 1.78, 9.959], [2.182, 10.603, 13.853], [9.338, 1.706, 3.218], [5.236, 12.718, 6.749], [1.471, 0.79, 6.035], [5.842, 4.076, 11.391], [9.702, 2.173, 12.998], [8.966, 14.073, 6.897], [2.106, 7.38, 3.592], [7.562, 12.208, 3.31], [1.956, 2.725, 0.461], [5.441, 9.491, 1.53], [8.185, 6.394, 1.182], [6.042, 7.218, 10.108], [7.773, 5.401, 8.095], [8.709, 7.703, 11.463], [12.827, 4.512, 8.88], [0.484, 7.388, 7.534], [12.862, 0.9, 1.574], [4.804, 8.689, 6.0], [10.339, 12.681, 11.487], [13.527, 6.927, 2.677], [0.665, 9.706, 4.63], [5.561, 5.367, 4.583], [13.047, 10.177, 11.065], [10.6, 8.328, 8.126], [4.285, 12.49, 10.557], [6.153, 10.559, 11.772], [10.083, 5.906, 9.67], [6.839, 9.196, 8.081], [5.177, 2.084, 3.245], [5.006, 5.781, 0.42], [12.779, 12.626, 4.527], [4.627, 13.874, 1.685], [2.019, 13.029, 2.674], [5.66, 2.163, 8.248], [3.535, 4.391, 2.554], [9.603, 9.837, 1.514]]}}, "run_times": ["melt and quench on a learned NEP in LAMMPS, and an anneal on PET-MAD-S 1.6, 6 runs (100 atoms): 863 to 1,186 s each on 4 vCPUs (AMD EPYC).", "r²SCAN+rVV10 relaxation in VASP, 6 runs (100 atoms): 772 to 1,728 s each on 16 vCPUs (AMD EPYC, Intel Xeon).", "r²SCAN response to a field in VASP, 3 runs (100 atoms): 3,052 to 7,864 s each on 16 vCPUs (AMD EPYC).", "r²SCAN+rVV10 elastic constants in VASP, 5 runs (100 atoms): 814 to 1,190 s each on 16 vCPUs (AMD EPYC, Intel Xeon).", "HSE06 levels in VASP, 4 runs (100 atoms): 195 to 302 s each on 16 vCPUs (AMD EPYC).", "r²SCAN optical spectrum in VASP, 4 runs (100 atoms): 480 to 749 s each on 16 vCPUs (AMD EPYC, Intel Xeon).", "r²SCAN response to a field in VASP, with no result: 5,568 s on 16 vCPUs (AMD EPYC).", "r²SCAN+rVV10 elastic constants in VASP, with no result: 1,387 s on 16 vCPUs (AMD EPYC).", "r²SCAN+rVV10 force constants in VASP (100 atoms): 406 s on 16 vCPUs (Intel Xeon)."]}